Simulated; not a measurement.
{"material": "amorphous SiO₂/largely crystalline HfO₂ with an oxide layer of 50% Ga and 50% Lu", "family": "dipole layers between amorphous silica and largely crystalline hafnia", "design": {"dopant": "Ga", "codopant": "Lu", "share": 50}, "added_cations_1e14_per_cm2": {"Ga": 3.63, "Lu": 3.63}, "method": "Learned potentials made this structure. NEP89 quenched the two films, and PET-MAD relaxed them, and then, with every mass set to 25 u, melted the middle of the stack at 5000 K, held it at 3200 K for 4.5 ps, cooled it to 1400 K in 9 ps and then to 100 K, and relaxed it. r²SCAN at 500 eV (PAW, Γ point, dipole correction) then relaxed it for up to 12 steps, towards 0.12 eV/Å. Atoms tagged 0 stayed where the potentials put them, and those tagged 2 moved as one body. The undoped stacks' and crystalline oxides' values were calculated beforehand in the DFT code, with the same PAW files. A threshold shift is the vacuum step of a blank, which is the same stack with a layer of HfO₂, less this stack's.", "check_against_measurements": "This method missed its check: for six elements, differences between mean shifts were 0.32 V off, where 0.25 was allowed and predicting no change gives 0.44. That supports a large change's direction, and not its size. The other quantities are unchecked. No measured shift was compared for Ga. No measured shift was compared for Lu.", "limits": "There is no silicon channel, gate metal or fixed charge, and the layer was put at the interface by hand. The potentials have no explicit long-range electrostatics. PET-MAD's energies favour large dipoles more than r²SCAN's do, so it probably exaggerates differences between layers. The slab's free faces can set its gap. The melt's height is fixed by an assumed volume for each oxide, which the added thickness mostly repeats.", "note": "This is one small glass. Its step scatters from glass to glass by 0.6 to 1.2 V, depending on the layer, so only the mean of many is a prediction. A state's shares are as the DFT code divides it among the atoms, and another division would give other shares.", "zero_of_the_shifts": "The blank only adds HfO₂ to HfO₂, which should shift nothing, yet its vacuum step lies 0.26 ± 0.05 V from that of the stack with no layer, for an unknown cause. So the zero of these shifts is unsure by about that much, and those from the blank were mostly more negative than the measured ones.", "threshold_shift_of_all_cells_V": {"mean": 0.022, "standard_error": 0.071, "cells": 127, "mean_from_the_stack_with_no_layer": 0.288}, "r2SCAN": {"vacuum_step_hafnia_less_silica_eV": -2.526, "slab_gap_eV": 3.793, "highest_filled_state_shares": {"O": 0.92, "Si": 0.03, "Hf": 0.0, "Lu": 0.04, "Ga": 0.01}, "lowest_empty_state_shares": {"O": 0.4, "Si": 0.0, "Hf": 0.59, "Lu": 0.0, "Ga": 0.0}, "threshold_shift_V": 0.686, "largest_force_left_eV_per_angstrom": 0.078, "dopants": {"Ga": {"effective_coordination_number": 4.12, "oxygen_bond_angstrom": 1.873, "share_of_its_oxygens_on_Si": 0.23, "share_of_its_oxygens_on_Hf": 0.62}, "Lu": {"effective_coordination_number": 4.66, "oxygen_bond_angstrom": 2.147, "share_of_its_oxygens_on_Si": 0.22, "share_of_its_oxygens_on_Hf": 0.72}}, "Si_O_Si_bridges": 43, "oxygens_on_one_Si": 10, "O_O_bonds": 0}, "structure_from_the_learned_potentials": {"cell_angstrom": [10.5, 10.5, 29.0], "elements": "O Si O Si O O Si Si O Si O Si O O O O Si O O O O Si Si O O O Si O O O O O Si O O O O Si O O O O Si O O Si Si Si O O O Si O O Si O O O O O O Si Si O O O O O Si Si Si Si O Hf O O Hf O O O Hf Hf O O O Hf O Hf O Hf O O Hf O O O O Hf O O O O O Hf Hf O O Hf Hf O O Hf Hf O Hf O O Hf O O O O O O O O Hf O Hf O Hf O O O O O O Hf O O O Hf Hf Hf O O Lu Lu Ga O Ga O O O O O O O O O Lu Ga Ga Lu", "tags": "00111000011111000101011110011001010101110110101111110011011000000000001111222222211212111121222212111111212122222222212111122221112212121111211111111111111111111111", "positions_angstrom": [[10.264, 2.8, 5.447], [2.263, 7.018, 6.992], [2.633, 4.348, 13.118], [5.908, 1.325, 16.814], [4.589, 5.916, 12.4], [3.798, 2.827, 8.237], [10.419, 5.594, 7.487], [8.931, 3.667, 5.956], [3.517, 6.931, 5.989], [5.39, 7.131, 13.108], [5.245, 1.751, 9.957], [3.902, 2.62, 9.843], [7.207, 2.674, 11.759], [5.414, 9.899, 10.965], [2.628, 7.058, 8.572], [5.298, 7.05, 7.813], [6.586, 6.3, 8.405], [4.541, 8.518, 13.125], [7.691, 7.498, 8.47], [8.806, 6.812, 10.659], [1.378, 5.684, 6.809], [7.479, 3.784, 12.886], [4.157, 9.273, 11.744], [9.199, 2.508, 9.971], [0.721, 0.138, 10.959], [4.754, 1.205, 6.295], [3.985, 2.627, 6.632], [7.528, 0.578, 10.147], [10.435, 2.532, 15.119], [5.816, 10.239, 8.266], [1.142, 0.468, 6.078], [3.612, 8.197, 10.68], [9.658, 3.0, 8.518], [3.079, 10.404, 12.154], [2.437, 2.69, 6.084], [1.44, 1.805, 12.843], [10.167, 6.987, 8.264], [7.339, 6.379, 11.191], [4.018, 3.934, 10.766], [4.595, 1.55, 15.98], [7.506, 3.908, 5.17], [1.055, 8.093, 10.432], [5.978, 0.332, 9.789], [3.308, 9.922, 7.388], [9.146, 1.114, 12.298], [5.055, 7.336, 6.225], [0.447, 9.492, 9.892], [9.064, 7.614, 9.279], [6.439, 5.832, 9.937], [6.419, 3.828, 14.098], [9.392, 9.15, 9.624], [3.377, 4.982, 11.854], [1.452, 8.335, 6.484], [1.031, 9.946, 8.484], [2.416, 7.272, 10.153], [2.613, 1.802, 10.378], [5.306, 8.948, 6.002], [2.354, 5.891, 10.961], [6.604, 7.515, 12.068], [5.923, 6.235, 5.36], [10.247, 4.506, 8.67], [1.723, 9.815, 7.062], [6.281, 4.722, 5.931], [6.855, 5.044, 7.42], [4.933, 3.802, 6.003], [8.547, 2.899, 7.339], [9.44, 5.187, 6.266], [0.447, 2.175, 7.932], [0.943, 2.064, 6.363], [4.836, 10.209, 6.96], [1.97, 0.947, 11.59], [8.289, 1.672, 11.051], [2.436, 5.268, 18.189], [0.528, 9.258, 18.039], [0.638, 6.406, 23.767], [0.633, 8.848, 23.828], [9.388, 2.46, 23.406], [2.384, 6.456, 21.808], [4.133, 6.405, 23.765], [2.385, 1.208, 21.824], [2.384, 7.702, 23.397], [4.136, 4.073, 18.246], [0.659, 7.963, 16.368], [9.384, 9.18, 22.015], [4.193, 0.054, 20.173], [5.887, 2.46, 23.406], [5.759, 8.065, 18.11], [5.891, 1.447, 19.784], [9.211, 7.96, 17.885], [2.362, 6.695, 19.69], [5.881, 6.46, 21.807], [9.529, 2.721, 18.044], [0.637, 5.043, 22.29], [2.385, 3.926, 22.009], [7.636, 8.848, 23.83], [0.635, 3.605, 23.824], [7.532, 0.088, 20.149], [9.385, 7.704, 23.398], [7.635, 5.288, 20.118], [6.019, 2.636, 17.9], [7.856, 3.82, 16.367], [2.404, 0.082, 18.295], [5.655, 0.212, 18.087], [9.342, 6.758, 19.721], [4.135, 10.295, 22.306], [9.412, 5.361, 18.207], [9.388, 6.456, 21.811], [0.701, 4.106, 18.361], [7.636, 10.296, 22.308], [5.886, 3.931, 22.011], [7.636, 1.163, 23.783], [2.386, 2.458, 23.406], [0.635, 10.295, 22.307], [9.389, 3.926, 22.007], [7.638, 5.042, 22.287], [0.638, 1.161, 23.783], [4.133, 8.846, 23.826], [9.47, 1.412, 19.764], [4.136, 1.16, 23.782], [0.61, 0.07, 16.41], [4.226, 5.269, 20.009], [9.35, 0.041, 18.268], [0.666, 5.304, 20.102], [5.886, 9.184, 22.019], [7.639, 3.605, 23.821], [5.886, 1.212, 21.824], [5.884, 7.702, 23.397], [6.06, 5.253, 18.023], [6.246, 5.053, 15.622], [0.706, 2.65, 19.864], [4.135, 5.042, 22.289], [2.384, 9.181, 22.015], [4.14, 2.592, 19.711], [9.386, 1.207, 21.825], [0.588, 7.843, 19.699], [7.633, 6.408, 23.761], [2.496, 7.978, 18.072], [2.362, 1.466, 19.729], [2.35, 2.752, 17.779], [4.103, 7.805, 19.999], [4.134, 3.603, 23.822], [7.752, 4.01, 18.423], [4.103, 9.219, 18.481], [5.881, 6.678, 19.652], [7.613, 7.807, 19.944], [8.655, 6.009, 15.346], [2.495, 4.757, 15.12], [7.522, 9.275, 18.401], [9.853, 6.664, 16.521], [5.88, 6.666, 14.58], [9.402, 4.249, 15.289], [4.385, 4.44, 16.204], [7.313, 0.777, 16.275], [0.624, 0.11, 20.155], [7.541, 5.203, 12.212], [2.86, 6.681, 14.967], [9.024, 3.66, 13.485], [0.493, 4.887, 16.249], [3.559, 9.453, 16.326], [7.668, 2.58, 19.864], [9.368, 1.28, 16.425], [10.238, 2.168, 13.289], [2.528, 7.963, 16.08], [2.604, 0.862, 16.28]]}, "structure_after_r2SCAN": {"cell_angstrom": [10.5, 10.5, 29.0], "elements": "O Si O Si O O Si Si O Si O Si O O O O Si O O O O Si Si O O O Si O O O O O Si O O O O Si O O O O Si O O Si Si Si O O O Si O O Si O O O O O O Si Si O O O O O Si Si Si Si O Hf O O Hf O O O Hf Hf O O O Hf O Hf O Hf O O Hf O O O O Hf O O O O O Hf Hf O O Hf Hf O O Hf Hf O Hf O O Hf O O O O O O O O Hf O Hf O Hf O O O O O O Hf O O O Hf Hf Hf O O Lu Lu Ga O Ga O O O O O O O O O Lu Ga Ga Lu", "tags": "00111000011111000101011110011001010101110110101111110011011000000000001111222222211212111121222212111111212122222222212111122221112212121111211111111111111111111111", "positions_angstrom": [[10.264, 2.8, 5.447], [2.263, 7.018, 6.992], [2.772, 4.012, 12.918], [5.918, 0.715, 16.656], [4.666, 5.769, 12.415], [3.798, 2.827, 8.237], [10.419, 5.594, 7.487], [8.931, 3.667, 5.956], [3.517, 6.931, 5.989], [5.463, 6.93, 13.191], [5.217, 1.599, 10.006], [3.961, 2.574, 9.826], [7.246, 2.365, 11.748], [5.636, 9.712, 10.962], [2.628, 7.058, 8.572], [5.298, 7.05, 7.813], [6.586, 6.3, 8.405], [4.68, 8.363, 13.126], [7.691, 7.498, 8.47], [8.843, 6.787, 10.641], [1.378, 5.684, 6.809], [7.587, 3.561, 12.747], [4.345, 9.141, 11.737], [9.242, 2.477, 9.976], [0.936, 0.023, 10.988], [4.754, 1.205, 6.295], [3.985, 2.627, 6.632], [7.602, 0.5, 9.962], [10.346, 1.987, 15.035], [5.816, 10.239, 8.266], [1.142, 0.468, 6.078], [3.711, 8.115, 10.679], [9.658, 3.0, 8.518], [3.34, 10.348, 12.128], [2.437, 2.69, 6.084], [1.563, 1.519, 12.985], [10.167, 6.987, 8.264], [7.434, 6.227, 11.186], [4.205, 3.936, 10.632], [4.615, 0.976, 15.819], [7.506, 3.908, 5.17], [1.133, 8.022, 10.452], [6.032, 0.24, 9.781], [3.308, 9.922, 7.388], [9.247, 0.828, 12.112], [5.055, 7.336, 6.225], [0.538, 9.424, 9.907], [9.07, 7.613, 9.276], [6.441, 5.852, 9.946], [6.512, 3.704, 13.925], [9.467, 9.116, 9.694], [3.493, 4.859, 11.769], [1.452, 8.335, 6.484], [1.031, 9.946, 8.484], [2.491, 7.208, 10.162], [2.664, 1.856, 10.486], [5.306, 8.948, 6.002], [2.449, 5.818, 10.96], [6.789, 7.221, 12.277], [5.923, 6.235, 5.36], [10.247, 4.506, 8.67], [1.723, 9.815, 7.062], [6.281, 4.722, 5.931], [6.855, 5.044, 7.42], [4.933, 3.802, 6.003], [8.547, 2.899, 7.339], [9.44, 5.187, 6.266], [0.447, 2.175, 7.932], [0.943, 2.064, 6.363], [4.836, 10.209, 6.96], [2.16, 0.844, 11.633], [8.364, 1.498, 10.944], [2.441, 4.644, 18.013], [0.567, 8.654, 17.891], [0.664, 5.744, 23.596], [0.659, 8.185, 23.658], [9.413, 1.798, 23.235], [2.41, 5.793, 21.637], [4.159, 5.742, 23.594], [2.411, 0.545, 21.653], [2.41, 7.039, 23.226], [4.152, 3.447, 18.036], [0.665, 7.394, 16.19], [9.41, 8.518, 21.844], [4.216, -0.601, 20.01], [5.912, 1.797, 23.235], [5.768, 7.42, 17.943], [5.913, 0.798, 19.618], [9.253, 7.316, 17.748], [2.385, 6.055, 19.515], [5.907, 5.797, 21.637], [9.549, 2.076, 17.892], [0.663, 4.38, 22.119], [2.41, 3.263, 21.838], [7.661, 8.186, 23.659], [0.661, 2.942, 23.654], [7.538, -0.578, 19.98], [9.41, 7.041, 23.228], [7.658, 4.631, 19.976], [6.038, 2.003, 17.764], [7.82, 3.179, 16.232], [2.425, -0.531, 18.129], [5.652, -0.414, 17.907], [9.364, 6.105, 19.563], [4.161, 9.632, 22.135], [9.435, 4.69, 18.084], [9.413, 5.793, 21.64], [0.723, 3.468, 18.202], [7.662, 9.633, 22.138], [5.912, 3.268, 21.84], [7.662, 0.5, 23.612], [2.411, 1.795, 23.236], [0.661, 9.632, 22.136], [9.414, 3.263, 21.836], [7.664, 4.38, 22.117], [0.664, 0.498, 23.612], [4.159, 8.184, 23.656], [9.5, 0.768, 19.595], [4.162, 0.498, 23.611], [0.634, -0.532, 16.264], [4.252, 4.615, 19.829], [9.366, -0.603, 18.111], [0.698, 4.644, 19.944], [5.912, 8.522, 21.848], [7.664, 2.942, 23.65], [5.911, 0.549, 21.653], [5.91, 7.04, 23.226], [6.119, 4.653, 17.88], [6.332, 4.734, 15.562], [0.748, 2.001, 19.687], [4.16, 4.379, 22.119], [2.41, 8.518, 21.845], [4.158, 1.941, 19.522], [9.412, 0.544, 21.654], [0.614, 7.189, 19.538], [7.659, 5.745, 23.59], [2.506, 7.357, 17.903], [2.408, 0.829, 19.57], [2.377, 2.146, 17.561], [4.115, 7.161, 19.827], [4.16, 2.941, 23.652], [7.772, 3.355, 18.273], [4.121, 8.583, 18.303], [5.9, 6.037, 19.49], [7.633, 7.155, 19.772], [8.492, 5.462, 15.404], [2.554, 4.212, 14.933], [7.543, 8.624, 18.221], [9.888, 6.086, 16.377], [5.843, 6.431, 14.689], [9.338, 3.69, 15.231], [4.436, 3.948, 16.06], [7.312, 0.146, 16.12], [0.649, -0.545, 19.987], [7.795, 4.883, 11.927], [2.867, 6.147, 14.765], [9.114, 3.351, 13.385], [0.459, 4.382, 16.059], [3.57, 8.865, 16.173], [7.696, 1.917, 19.714], [9.36, 0.632, 16.255], [10.291, 1.815, 13.18], [2.524, 7.396, 15.902], [2.615, 0.285, 16.08]]}, "run_times": ["melt and quench of 2 cells with the learned potential PET-MAD, 64 runs (164 atoms): 2,019 to 6,539 s each on 4 vCPUs (AMD EPYC, Intel Xeon).", "r²SCAN relaxation, 128 runs (164 atoms): 152 to 1,283 s each on 16 vCPUs (AMD EPYC, Intel Xeon).", "HSE06 single point, 3 runs (164 atoms): 629 to 732 s each on 16 vCPUs (AMD EPYC)."]}